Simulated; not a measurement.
{"formula": "LaCu4GeP2", "space_group": "P4/nmm", "property": "pair of antisites", "of": {"defect": "Cu and Ge on each other's sites", "charge": 0}, "method": {"name": "r²SCAN supercell, relaxed in a fixed cell", "program": "dft", "known_error": "It wasn't checked against measurement; in our tests larger cells changed it by up to 0.52 eV, and may change it by more where the two atoms aren't neighbours or leave their sites."}, "notes": ["Two nearby atoms of unlike elements, from among Cu, Ge and La, were exchanged in a supercell of 64 atoms that repeats every 11.1 Å, and all atoms were relaxed in the fixed cell."], "values": {"energy_to_exchange_two_nearby_atoms_eV": 1.53}, "structure": {"origin_choice": 2, "cell": {"a": 5.781, "c": 7.553}, "sites": [["La", "2c", 0.25, 0.25, 0.0118], ["Cu", "8j", 0.014, 0.014, 0.6792], ["Ge", "2c", 0.25, 0.25, 0.4794], ["P", "4f", 0.75, 0.25, 0.1544]], "relaxed_in": "r²SCAN", "starting_structure": "a calculated one, made by putting other elements into a structure from the Materials Project or the Crystallography Open Database and relaxing it with the learned potential PET-OMat"}, "ground_state": {"method": "r²SCAN", "program": "dft", "energy_above_hull_meV_per_atom": 57, "magnetic_order": "none"}, "notes_on_the_results": {"notes": ["The cheapest pair that stays exchanged is Cu–Ge (2.45 Å), whose exchange takes 1.53 eV.", "The mean distance to the atoms that were nearest to each site goes from 2.43 to 2.57 Å with Ge on Cu's site (1 Cu, 1 Ge and 2 P, which end at 2.29 to 2.72 Å) and from 2.46 to 2.44 Å with Cu on Ge's site (1 Ge and 7 Cu, which end at 2.29 to 2.55 Å).", "A learned potential (PET-OMat) gave DFT its first guesses, and found no other low minimum by pushing the atoms around this pair, leaving aside any in which it goes back. Also relaxed: Cu–Ge (2.47 Å), 0.04 eV higher; Cu–La (5.40 Å) from its first guess, 1.36 eV higher; Cu–La (5.65 Å) from its first guess, 1.41 eV higher; Cu–La (5.40 Å) from a pushed guess, 1.59 eV higher; Cu–La (5.65 Å) from a pushed guess, 1.59 eV higher; Cu–La (5.26 Å), 1.63 eV higher; Cu–La (5.09 Å) from its first guess, 2.04 eV higher; Cu–La (5.09 Å) from a pushed guess, 2.07 eV higher; Cu–La (3.18 Å), 2.66 eV higher. Part of that comparison is only on the relaxation's coarser k-points. Cu–La (3.17 Å) doesn't count, since on relaxing one of the two atoms goes back to its own site. Cu–La (5.40 Å), which is much dearer, fails a check, so its own energy is unsure. Of the 15 atoms over 5.1 Å away, it moves 1 by more than the 0.5 Å that is allowed. The largest such move is Ge's 0.78 Å, so the supercell may be too small for it, or the crystal unstable. Further pairs were relaxed only with that potential, which puts Ge–La (3.53 Å) and Ge–La (4.02 Å) higher, though it can misrank them."]}, "run_times": {"this_property": ["The learned potential PET-OMat, relaxations of a supercell with an antisite pair, 2 runs (64 atoms): 46 s (6 defect positions) and 74 s (4 defect positions) on 16 vCPUs.", "r²SCAN relaxation in a fixed cell, 14 runs (64 atoms, 16 k-points): from 63 s (4 steps) to 12 min (25 steps) on 16 vCPUs (Intel Xeon), summing to 43 min.", "r²SCAN single point, 31 runs: from 19 s (16 atoms, 576 k-points) to 6.6 min (64 atoms, 144 k-points) on 16 vCPUs, summing to 75 min.", "r²SCAN single point (16 atoms, 64 k-points): 19 s on 4 vCPUs (Intel Xeon).", "Together these used 32 vCPU-hours.", "Its runs, timed or not, include those on the perfect crystal."]}}